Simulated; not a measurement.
{"formula": "NiPt5", "space_group": "C2/m", "property": "magnetic ground state among collinear orders", "method": {"name": "r²SCAN", "program": "dft", "known_error": "On metals of V to Ni other than oxides and halides in our tests, it told rightly whether a magnet has a net moment or is an antiferromagnet in 82 of 96, made strong magnets' net moments 14% too large on average, and gave moments to 13 of 22 that have no magnetic order. Its competing phases and elements may have used any of our builds. Put on one zero, their energies agreed within 0.13 meV per atom in nine of ten, but about one magnetic run in fifty ended in another state."}, "notes": ["The moments are spins alone, and a site's is that within a sphere whose radius is about 0.4 of its atom's shortest bond.", "A label such as Pt1 counts that element's sites, in the structure's order.", "The values with spin–orbit coupling rest on a further run, with no atom moved and the spins started along c. All the others leave it out.", "Moments that are too large can reverse the polarisation's sign, as they do in iron.", "In our tests r²SCAN made most magnetic metals' net moments too large, a few by over half. A weak moment can be several times too large, and even a large one may not be real."], "caution": "Some of these results are doubtful; see the notes after them.", "structure": {"cell": {"a": 4.778, "b": 8.291, "c": 4.737, "beta": 109.5}, "sites": [["Ni", "2a", 0, 0, 0], ["Pt", "2d", 0, 0.5, 0.5], ["Pt", "4g", 0, 0.334, 0], ["Pt", "4h", 0, 0.1634, 0.5]], "relaxed_in": "r²SCAN", "starting_structure": "a calculated one from the Alexandria database"}, "values": {"magnetic_order": "ferromagnetic", "kind_of_order_is_decided_in_this_method": true, "net_moment_μB_per_formula_unit": 2.97, "magnetisation_T": 0.39, "site_moments_μB": {"Ni": 1.18, "Pt1": 0.37, "Pt2": 0.4, "Pt3": 0.36}, "spin_polarisation_at_fermi_level_percent": -28, "with_spin_orbit": {"sizes_of_spin_moments_μB": {"Ni": 1.13, "Pt": 0.26}, "net_spin_moment_μB_per_formula_unit": 2.33}, "without_it_on_the_same_k_points": {"sizes_of_spin_moments_μB": {"Ni": 1.18, "Pt": 0.32}, "net_spin_moment_μB_per_formula_unit": 2.67}, "list_of_orders": [{"order": "parallel spins", "energy_meV_per_magnetic_atom": 0}, {"order": "spins opposed in none of the Ni–Ni pairs at 4.74 Å, 1/3 at 4.78 Å and none at 5.50 Å", "energy_meV_per_magnetic_atom": 29}, {"order": "spins opposed in none of the Ni–Ni pairs at 4.74 Å, 2/3 at 4.78 Å and none at 5.50 Å", "energy_meV_per_magnetic_atom": 37}, {"order": "spins opposed in half of the Ni–Ni pairs at 4.74 Å, 2/3 at 4.78 Å and half at 5.50 Å", "energy_meV_per_magnetic_atom": 47}, {"order": "spins opposed in all of the Ni–Ni pairs at 4.74 Å, 2/3 at 4.78 Å and none at 5.50 Å", "energy_meV_per_magnetic_atom": 51}]}, "ground_state": {"method": "r²SCAN", "program": "dft", "energy_above_hull_meV_per_atom": 21}, "notes_on_the_results": {"notes": ["By their coarse meshes of k-points, the list's energies can be several meV off.", "The polarisation is averaged over about 0.1 eV, and is negative since it favours the minority spin.", "Another structure of this formula, one from Alexandria in space group Cmmm, lies 21 meV per atom below the crystal.", "This is the lowest state found from ten collinear starts. The list's distances and energies, per Ni, are from rougher runs with fewer k-points, on the structure relaxed from parallel spins. With the two compared states relaxed and with the full k-points, the best other state of short period (spins opposed in none of the pairs at 4.74 Å, 2/3 at 4.78 Å and none at 5.50 Å) lies 46 meV per Ni higher. An order that turns over less often, as with two layers up and two down, or unevenly, as with one spin in four, lies closer to parallel spins, at +29 meV per Ni in the rougher runs, but isn't counted as the best other state. The list leaves out further states, from +50 up."]}}